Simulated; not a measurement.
{"compound": "Cr(py)(CO)3", "formula": "C8H5CrNO3", "g_per_mol": 215.1, "ligands_with_charges_guessed_from_their_bond_lengths": {"py": "c1ccncc1, bound by 5 C and 1 N", "CO": "[C-]#[O+], bound by 1 C"}, "crystal": "The start is a measured structure (at 293 K, Draper et al., 1994, doi:10.1107/S0108270194006803; COD 2010172). As it's used here, it's in P2_1/c and is made of molecules, with 4 C8H5CrNO3 in a primitive cell.", "method": "Plane-wave PAW DFT in VASP 6.6.1, at 520 eV, without spin–orbit coupling. rev-vdW-DF2 relaxed the crystal, with its cell and in its starting symmetry unless a mode at Γ proved clearly unstable, and the free molecule. r²SCAN-D4, r²SCAN+rVV10 and, in all but the dearest crystals, PBE0-D4 are single points on those structures. The compound is taken to stay this crystal and to evaporate whole: melting, other crystal forms, the loss of a ligand and decomposition weren't calculated, so a value doesn't show that it can be sublimed. Each molecule is in a cube that keeps it over 9 Å from its images, with a dipole correction. The crystal's k-mesh is 2×2×2 for its energies, in a primitive cell of 7.5×10.6×10.9 Å. PBE0's exact exchange is cut off at 7 Å in both phases. No larger or smaller molecule was tried in the vapour. Every method shares rev-vdW-DF2's harmonic vibrations. The crystal has no thermal expansion or disorder, which overstates the entropy of sublimation and the pressure. The gas is ideal, with one conformer and any mirror image. Above its melting point the real pressure is the liquid's, which is lower. The vibrations come from finite differences, of 0.007 Å in the gas and 0.007 Å in the crystal, in a cell of 144 atoms at one k-point, with Phonopy and no dipole–dipole correction. Imaginary modes count as real, and none as under 8 cm⁻¹. By our own approximation, each group that can turn has a weak further spring, so that its entropy tends to a free rotor's and doesn't grow without limit.", "known_errors": ["In a check against measurements, rev-vdW-DF2 met our marks for enthalpies and temperatures, but missed our mark for changes between like compounds. They're mostly halides, carbonyls, cyclopentadienyls and β-diketonates, with no amide or alkoxide. Some vibrations, single points and gases' shapes were redone after its first scores.", "On 69 measured crystals the enthalpy's mean error was 13% in rev-vdW-DF2, 13% in r²SCAN-D4, 19% in r²SCAN+rVV10 and 11% in PBE0-D4, with biases of +8%, +3%, +17% and +3%. Part of that is the measurements', as two of one compound differ by 13% on average, in the 39 that have several. In rev-vdW-DF2 the change between 92 like pairs was off by 14 kJ/mol (81% of its mean size), with the right sign in 40 of the 53 changes of 10 kJ/mol or more.", "On 29, the kelvins at which a measured pressure is reached were off by 8%, 12%, 8% and 12%, in that order of methods, and the pressures by a mean 1.0, 1.6, 1.0 and 1.7 powers of ten. For the 16 metal-organics, hypothetical packings included, log10 of the calculated pressure over the measured one averaged +1.2, +1.9, +0.1 and +2.4, and 9 M(acac)3's entropies of sublimation were 12 to 20% too high, which r²SCAN+rVV10's high enthalpies offset.", "Hypothetical packings were off by 24% in 25 enthalpies and 15% in 6 temperatures, in rev-vdW-DF2. The worst temperature, ZrBr4's, was off by -44%.", "A second DFT program, our DFT code, repeated 44 early crystals' static energies on the same structures. It differed by a mean 1.5% in r²SCAN+rVV10, but was always lower in rev-vdW-DF2: by 4 to 7% for compounds with carbon, and by up to 18% for halides.", "In small crystals, 680 eV (six tested) or finer grids (five) moved the static energies by 0.6% at most. Another 3 Å on the least vacuum and the mesh's least repeat (eleven) moved them by up to 0.3%, or 2% in SbI3. A larger cell for the vibrations moved six crystals' entropies by up to 1.6%, and their lowest optical modes by up to 7%, but in 39 whose first cell had forces of over 0.04 eV/Å it moved the entropy by up to 6%, and in 17 of those a low mode by 10 to 58%. ", "For a random 30 early molecules of over 35 atoms, a longer search of the gas's shapes, from another seed, gained at most 0.6 kJ/mol (0.3% of the static energy). "], "spin": {"net_unpaired_electrons": "0", "about": "No other spin of the crystal's own molecule was calculated."}, "sublimation": [{"change": "Cr(py)(CO)3, crystal → Cr(py)(CO)3, gas", "static_energy_kJ_per_mol": {"rev-vdW-DF2": 100.5, "r²SCAN-D4": 100.1, "r²SCAN+rVV10": 108.7, "PBE0-D4": 99.2, "range": "9.5 kJ/mol, 9% of their mean size"}, "enthalpy_at_298_K_kJ_per_mol": {"rev-vdW-DF2": 94.1, "r²SCAN-D4": 93.7, "r²SCAN+rVV10": 102.3, "PBE0-D4": 92.8, "range": "9.5 kJ/mol, 10% of their mean size"}, "entropy_at_298_K_and_1_bar_J_per_mol_K": 209, "zero_point_change_kJ_per_mol": -4.7}], "vapour_pressure_over_the_crystal": {"°C": [25, 75, 125], "log10_Pa": {"r²SCAN-D4": [-0.5, 3.6], "r²SCAN+rVV10": [-2.0, 0.5, 2.4], "PBE0-D4": [-0.4, 2.0, 3.7]}, "K_at_which_it_is_133_Pa_(1_Torr)": {"rev-vdW-DF2": 357, "r²SCAN-D4": 356, "r²SCAN+rVV10": 389, "PBE0-D4": 352, "range": "37 K, 10% of their mean size"}}, "parts_of_the_first_static_energy_kJ_per_mol": {"parting_the_rigid_molecules_in_rev-vdW-DF2": 102.5, "their_relaxing_in_the_gas_in_rev-vdW-DF2": -2.0, "the_D4_term_of_r²SCAN-D4": 48.6, "the_D4_term_of_PBE0-D4": 83.7}, "in_rev-vdW-DF2": {"mean_bonds_Å": {"measured": {"Cr–C": 2.058, "Cr–N": 2.191}, "relaxed_crystal": {"Cr–C": 2.066, "Cr–N": 2.2}, "gas": {"Cr–C": 2.057, "Cr–N": 2.199}}, "crystal": {"density_g_per_cm3": 1.772, "short_contacts_between_molecules_Å": {"N···H": 2.35, "O···H": 2.49, "N···C": 3.25, "Cr···C": 4.21}, "lowest_optical_modes_at_Γ_cm-1": "40 42 43 50 51 54 54 54 55 58 59 62", "space_group": "P2_1/c", "hall_symbol": "-P 2ybc", "cell_Å_and_degrees": [10.619, 7.548, 10.913, 90.0, 112.829, 90.0], "fractional_sites": "Cr 0.7409 0.5189 0.1809; O 0.4875 0.5471 0.2388; O 0.8687 0.3131 0.4347; O 0.6271 0.1838 0.0314; N 0.8461 0.7733 0.2490; C 0.5866 0.5364 0.2159; C 0.8181 0.3929 0.3352; C 0.6722 0.3140 0.0910; C 0.7268 0.8021 0.1415; C 0.9362 0.6533 0.2339; C 0.6949 0.7176 0.0172; C 0.9122 0.5618 0.1140; C 0.7875 0.5920 0.0049; H 0.6551 0.8957 0.1555; H 0.0299 0.6315 0.3217; H 0.5979 0.7453 0.9358; H 0.9867 0.4653 0.1096; H 0.7629 0.5178 0.9129"}, "gas": {"Cr(py)(CO)3": {"search": "The learned potential OrbMol-v2 relaxed 24 shaken starts, with any groups turned, and no other isomer tried. DFT relaxed the shape that it has in the crystal's start, and the potential's lowest. They ended within 0.3 kJ/mol. One ring was then turned halfway to its next atom and it was relaxed again, which gained under 0.3 kJ/mol, if anything.", "ligand_atoms_at_bonding_distance": "Cr has 8 C and 1 N", "dipole_D": 5.26, "symmetry_within_0.3_Å": {"symmetry_number": 1}, "lowest_modes_cm-1": "27 81 81 93 116 116 312 325 342 394 402 407", "structure_Å": "Cr 0.031 -0.009 -0.001; O 1.909 0.050 2.347; O 2.206 1.329 -1.588; O 1.243 -2.646 -0.767; N -1.293 1.687 0.451; C 1.178 0.029 1.438; C 1.359 0.812 -0.973; C 0.778 -1.616 -0.467; C -1.529 0.666 1.331; C -1.363 1.386 -0.882; C -1.871 -0.650 0.934; C -1.696 0.103 -1.381; C -1.911 -0.941 -0.450; H -1.447 0.923 2.389; H -1.149 2.209 -1.566; H -2.029 -1.426 1.682; H -1.718 -0.082 -2.454; H -2.106 -1.956 -0.795"}}}, "run_times": ["r²SCAN single point on a molecule, to choose its spin, in VASP (18 atoms): 60 s on 16 vCPUs (AMD EPYC).", "rev-vdW-DF2 relaxation of a crystal and its cell in VASP (72 atoms): 2,138 s on 16 vCPUs (AMD EPYC).", "rev-vdW-DF2 force constants of a crystal by finite differences in VASP, 2 runs (144 atoms): 7,663 to 9,571 s each on 16 vCPUs (AMD EPYC, Intel Xeon).", "phonons and free energies from the force constants, in Phonopy (72 atoms): 3 s on 4 vCPUs (AMD EPYC).", "single points on a crystal, up to r²SCAN+rVV10, in VASP (72 atoms): 368 s on 16 vCPUs (Intel Xeon).", "single points on a crystal, up to PBE0, in VASP (72 atoms): 5,488 s on 16 vCPUs (AMD EPYC).", "rev-vdW-DF2 single point on a molecule in its crystal's shape, in VASP (18 atoms): 101 s on 16 vCPUs (AMD EPYC).", "a search of a molecule's shapes, with the learned potential OrbMol-v2 (18 atoms): 44 s on 8 vCPUs (Intel Xeon).", "rev-vdW-DF2 relaxation of a molecule in VASP, 3 runs (18 atoms): 768 to 1,654 s each on 16 vCPUs (AMD EPYC).", "rev-vdW-DF2 force constants of a molecule by finite differences in VASP (18 atoms): 2,227 s on 16 vCPUs (AMD EPYC).", "single points on a molecule, up to r²SCAN+rVV10, in VASP (18 atoms): 313 s on 16 vCPUs (AMD EPYC).", "single points on a molecule, up to PBE0, in VASP (18 atoms): 121 s on 16 vCPUs (Intel Xeon)."]}